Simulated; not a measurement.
{"formula": "Ag2Te2Se", "space_group": "P-1", "property": "orbital make-up of the electronic states", "method": {"name": "r²SCAN+rVV10, with Löwdin's projections of the states", "program": "our DFT code", "known_error": "In our tests on 61 crystals, our DFT code and VASP agreed within 0.05 eV on a centre and 1 point on a share nine times in ten, but another choice of orbitals often changes a share by 10 to 60% of itself, and typically moves a centre by 0.1 eV, or by 0.3 for an early metal's d and 0.7 for a metal's p."}, "notes": ["Our DFT code projects the states on free atoms' orbitals, made orthogonal by Löwdin's method, and our own script averages over energy, so counts and shares are approximate.", "A shell's centre is the mean energy of the middle 80% of its filled states, over all its element's atoms, and its marks are the means around their 10% and 90% points. Its count includes its share of the bonds, so a formally empty shell has one too.", "Energies are from the Fermi level, and states are counted down to −12 eV, or −17 for Te 5s, Te 5p and Se 4p. A shell may have gaps between its marks, so its centre is a mean and needn't be a level. Weight in a distant band can pull a mark far out, and the centre too.", "Densities of states are of both spins, and are converged to about 5%, except beside narrow peaks and in dips. Those at the Fermi level are averaged over about 0.1 eV, so beside a steep edge they take in its tail.", "The rest of the states lies in shells that aren't named, such as most elements' outer s, or in no orbital, as between the atoms. Most metals' empty p shells aren't projected on, so their neighbours' counts and shares take in part of that weight.", "These states are calculated without spin–orbit coupling, which would split Se 4p and Te 5p.", "The remaining notes are on the crystal's structure and ground state.", "r²SCAN+rVV10 puts Cu's and Ag's filled d levels too high, so such a compound's gap is typically 0.6 to 1.1 eV too narrow, and can close."], "values": {"filled_shells": {"Ag 4d": {"electrons_per_atom": 9.8, "centre_eV": -4.37, "lower_mark_eV": -5.3, "upper_mark_eV": -3.1}, "Te 5s": {"electrons_per_atom": 1.9, "centre_eV": -11.25, "lower_mark_eV": -13.1, "upper_mark_eV": -6.6}, "Te 5p": {"electrons_per_atom": 4.3, "centre_eV": -3.0, "lower_mark_eV": -5.9, "upper_mark_eV": -0.6}, "Se 4p": {"electrons_per_atom": 4.3, "centre_eV": -3.6, "lower_mark_eV": -6.9, "upper_mark_eV": -0.9}}, "states_at_the_fermi_level_per_eV_per_atom": 0.17, "mean_states_per_eV_per_atom_in_ranges_from_the_fermi_level": {"−1.5 to 0 eV": 0.52, "−0.3 to 0 eV": 0.43, "0 to 0.3 eV": 0.095, "0 to 1.5 eV": 0.27}, "shares_at_the_fermi_level_percent": {"Te 5p": 61, "Se 4p": 19, "Ag 4d": 10, "Te 5s": 1, "the rest": 9}, "states_at_the_fermi_level_per_eV_per_atom_of_its_element": {"Ag 4d": 0.042, "Te 5s": 0.004, "Te 5p": 0.25, "Se 4p": 0.16}}, "structure": {"cell": {"a": 4.449, "b": 7.692, "c": 7.927, "alpha": 81.44, "beta": 76.19, "gamma": 81.99}, "sites": [["Ag", "2i", 0.0383, 0.1689, 0.0535], ["Ag", "2i", 0.4244, 0.1262, 0.3311], ["Te", "2i", 0.0856, 0.8695, 0.2992], ["Te", "2i", 0.2388, 0.6059, 0.6754], ["Se", "2i", 0.5007, 0.6393, 0.1223]], "relaxed_in": "r²SCAN+rVV10", "starting_structure": "a calculated one from the Alexandria database"}, "ground_state": {"method": "r²SCAN+rVV10", "program": "our DFT code", "energy_above_hull_meV_per_atom": 91, "magnetic_order": "none"}, "notes_on_the_results": {"notes": ["Within 1.5 eV of the Fermi level the density of states, per eV and atom and averaged over about 0.1 eV, is highest (0.67) at −1.30 eV. Within 1.5 eV of the Fermi level it is lowest (0.092) at +0.15 eV."]}, "run_times": {"this_property": ["Our DFT code, r²SCAN+rVV10 single point with density of states (10 atoms, 200 k-points, 1,215-point k-mesh for the density of states): 68 s on 16 vCPUs (AMD EPYC)."]}}